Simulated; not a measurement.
{"formula": "Y5Pd4Ga", "space_group": "P4/mmm", "property": "Bader charges", "method": {"name": "r²SCAN, with Bader's analysis of the density", "program": "our DFT code", "known_error": "In our tests on over 100 crystals, our DFT code's and VASP's mean charges of an element differed by 0.01 e in the median, and by about 0.3 e at most, in perchlorates, where our DFT code's match a calculation with all the electrons."}, "notes": ["Sites are numbered by element in the order of the structure's list, and are given only where an element's atoms differ by 0.05 e or more.", "A Bader charge is not an oxidation state: in a salt it's usually smaller, and in an alloy it also counts how the atoms share the space.", "Our own script averages the atoms' charges, and gives any maximum of the density on a bond between two like atoms of a non-metal or metalloid to those atoms.", "Electrons between the atoms, as in an electride, count as an atom's unless the density has a maximum there."], "values": {"mean_charges_e": {"Y": 1.62, "Pd": -1.66, "Ga": -1.48}, "charges_of_unlike_sites_e": {"Y1": 1.65, "Y2": 1.65, "Y3": 1.57}, "mean_basin_volumes_Å3": {"Y": 15.8, "Pd": 27.5, "Ga": 28.0}}, "structure": {"cell": {"a": 3.504, "c": 17.672}, "sites": [["Y", "1a", 0, 0, 0], ["Y", "2g", 0, 0, 0.1983], ["Y", "2g", 0, 0, 0.3956], ["Pd", "2h", 0.5, 0.5, 0.0989], ["Pd", "2h", 0.5, 0.5, 0.298], ["Ga", "1d", 0.5, 0.5, 0.5]], "relaxed_in": "r²SCAN", "starting_structure": "a calculated one from the Alexandria database"}, "ground_state": {"method": "r²SCAN", "program": "our DFT code", "energy_above_hull_meV_per_atom": 46, "magnetic_order": "none"}, "run_times": {"this_property": ["Our DFT code, r²SCAN single point with Bader charges (10 atoms, 392 k-points): 27 s on 4 vCPUs (AMD EPYC)."]}}